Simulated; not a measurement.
{"series": "on amorphous InGaZnO₄ with 6.9 OH per nm²: first M(NEtMe)₄ binds at O–H and loses NEtMe as HNEtMe; and in this step H₂O replaces the grafted group's NEtMe with OH, releasing HNEtMe", "what_changes": "the central atom M", "about": "These values are gathered from the members' own records, and the series may have further members that aren't given here. A pair of members is compared in the methods that have both. The methods disagree on it if two put it in opposite orders, each by more than any stated margin, and it's otherwise too close to tell if one is within that margin. Signs are counted likewise. A percentage is null where the mean size is within the margin. Agreement between methods doesn't show that they're right.", "quantities": [{"quantity": "the barrier from the lowest earlier minimum on the surface to the saddle, in eV"}, {"quantity": "the largest rise on the whole way from the reactants to the products, any desorption included, in eV", "methods_and_checks": ["Plane-wave PAW DFT on slabs in the DFT code, with no zero-point terms. A learned potential proposed the structures, r²SCAN+rVV10 converged them, and any other method is a single point on those. This sort of step missed our check against measurements. Against 4 measured apparent activation energies, of silanes with silica's OH and of water with Al–CH₃, with zero-point terms added, r²SCAN+rVV10 was off by 0.27 eV on average (31% of their mean size), and too low in 2. On the same structures the error was 0.26 eV (30%) in HSE06-D3(BJ), 0.28 eV (33%) in rev-vdW-DF2, 0.48 eV (56%) in RPBE. Of 5 differences over 0.3 eV between those cases, r²SCAN+rVV10 had the right sign in 3, and was off by 0.45 eV (55%) on average. One reference was measured in supercritical CO₂, and one is our slope through two measured rates. No barrier of a metal precursor, or on a nitride, was checked. As a rough test of energies, one molecule's ligand exchanges in r²SCAN+rVV10 released this share of a whole cycle's measured heat, which includes the film's condensation: 72% for Al₂O₃. RPBE has no dispersion term, so can put a state that dispersion binds, as it does a large adsorbed molecule, far too high. The methods' agreement is therefore also counted without it."], "members": [{"member": "Hf", "note": "It lies at whichever site of one amorphous patch its own search chose, so a difference from another member can be that of their sites.", "r²SCAN+rVV10": 1.0, "HSE06-D3(BJ)": 0.92, "rev-vdW-DF2": 0.86, "RPBE": 0.53}, {"member": "Zr", "note": "Its own record lists a doubt. It lies at whichever site of one amorphous patch its own search chose, so a difference from another member can be that of their sites.", "r²SCAN+rVV10": 0.7, "HSE06-D3(BJ)": 0.55, "rev-vdW-DF2": 0.52, "RPBE": 0.78}], "agreement": {"margin": 0.03, "all methods but RPBE": {"on_each_member's_sign": {"agree": 2, "disagree": 0}, "on_each_pair's_order": {"agree": 1, "disagree": 0}}, "all methods": {"on_each_member's_sign": {"agree": 2, "disagree": 0}, "on_each_pair's_order": {"agree": 0, "disagree": 1}}, "HSE06-D3(BJ) against r²SCAN+rVV10": {"on_each_member's_sign": {"agree": 2, "disagree": 0}, "on_each_pair's_order": {"agree": 1, "disagree": 0}, "mean_difference": -0.115, "mean_absolute_difference_as_percent_of_the_mean_size": 13.5, "mean_absolute_difference_in_changes_between_members_as_percent_of_their_mean_size": 23.3}, "rev-vdW-DF2 against r²SCAN+rVV10": {"on_each_member's_sign": {"agree": 2, "disagree": 0}, "on_each_pair's_order": {"agree": 1, "disagree": 0}, "mean_difference": -0.16, "mean_absolute_difference_as_percent_of_the_mean_size": 18.8, "mean_absolute_difference_in_changes_between_members_as_percent_of_their_mean_size": 13.3}, "RPBE against r²SCAN+rVV10": {"on_each_member's_sign": {"agree": 2, "disagree": 0}, "on_each_pair's_order": {"agree": 0, "disagree": 1}, "mean_difference": -0.195, "mean_absolute_difference_as_percent_of_the_mean_size": 32.4, "mean_absolute_difference_in_changes_between_members_as_percent_of_their_mean_size": 183.3}}}, {"quantity": "the saddle's energy from the gas, in eV", "methods_and_checks": ["Plane-wave PAW DFT on slabs in the DFT code, with no zero-point terms. A learned potential proposed the structures, r²SCAN+rVV10 converged them, and any other method is a single point on those. This sort of step missed our check against measurements. Against 4 measured apparent activation energies, of silanes with silica's OH and of water with Al–CH₃, with zero-point terms added, r²SCAN+rVV10 was off by 0.27 eV on average (31% of their mean size), and too low in 2. On the same structures the error was 0.26 eV (30%) in HSE06-D3(BJ), 0.28 eV (33%) in rev-vdW-DF2, 0.48 eV (56%) in RPBE. Of 5 differences over 0.3 eV between those cases, r²SCAN+rVV10 had the right sign in 3, and was off by 0.45 eV (55%) on average. One reference was measured in supercritical CO₂, and one is our slope through two measured rates. No barrier of a metal precursor, or on a nitride, was checked. As a rough test of energies, one molecule's ligand exchanges in r²SCAN+rVV10 released this share of a whole cycle's measured heat, which includes the film's condensation: 72% for Al₂O₃. RPBE has no dispersion term, so can put a state that dispersion binds, as it does a large adsorbed molecule, far too high. The methods' agreement is therefore also counted without it."], "members": [{"member": "Hf", "note": "It lies at whichever site of one amorphous patch its own search chose, so a difference from another member can be that of their sites.", "r²SCAN+rVV10": -0.41, "HSE06-D3(BJ)": -0.3, "rev-vdW-DF2": -0.29, "RPBE": 0.23}, {"member": "Zr", "note": "Its own record lists a doubt. It lies at whichever site of one amorphous patch its own search chose, so a difference from another member can be that of their sites.", "r²SCAN+rVV10": -0.84, "HSE06-D3(BJ)": -0.54, "rev-vdW-DF2": -0.61, "RPBE": 0.78}], "agreement": {"margin": 0.03, "all methods but RPBE": {"on_each_member's_sign": {"agree": 2, "disagree": 0}, "on_each_pair's_order": {"agree": 1, "disagree": 0}}, "all methods": {"on_each_member's_sign": {"agree": 0, "disagree": 2}, "on_each_pair's_order": {"agree": 0, "disagree": 1}}, "HSE06-D3(BJ) against r²SCAN+rVV10": {"on_each_member's_sign": {"agree": 2, "disagree": 0}, "on_each_pair's_order": {"agree": 1, "disagree": 0}, "mean_difference": 0.205, "mean_absolute_difference_as_percent_of_the_mean_size": 32.8, "mean_absolute_difference_in_changes_between_members_as_percent_of_their_mean_size": 44.2}, "rev-vdW-DF2 against r²SCAN+rVV10": {"on_each_member's_sign": {"agree": 2, "disagree": 0}, "on_each_pair's_order": {"agree": 1, "disagree": 0}, "mean_difference": 0.175, "mean_absolute_difference_as_percent_of_the_mean_size": 28.0, "mean_absolute_difference_in_changes_between_members_as_percent_of_their_mean_size": 25.6}, "RPBE against r²SCAN+rVV10": {"on_each_member's_sign": {"agree": 0, "disagree": 2}, "on_each_pair's_order": {"agree": 0, "disagree": 1}, "mean_difference": 1.13, "mean_absolute_difference_as_percent_of_the_mean_size": 180.8, "mean_absolute_difference_in_changes_between_members_as_percent_of_their_mean_size": 227.9}}}, {"quantity": "the adsorption energy, in eV", "methods_and_checks": ["Plane-wave PAW DFT on slabs in the DFT code, with no zero-point terms. A learned potential proposed the structures, r²SCAN+rVV10 converged them, and any other method is a single point on those. This sort of step missed our check against measurements. Against 4 measured apparent activation energies, of silanes with silica's OH and of water with Al–CH₃, with zero-point terms added, r²SCAN+rVV10 was off by 0.27 eV on average (31% of their mean size), and too low in 2. On the same structures the error was 0.26 eV (30%) in HSE06-D3(BJ), 0.28 eV (33%) in rev-vdW-DF2, 0.48 eV (56%) in RPBE. Of 5 differences over 0.3 eV between those cases, r²SCAN+rVV10 had the right sign in 3, and was off by 0.45 eV (55%) on average. One reference was measured in supercritical CO₂, and one is our slope through two measured rates. No barrier of a metal precursor, or on a nitride, was checked. As a rough test of energies, one molecule's ligand exchanges in r²SCAN+rVV10 released this share of a whole cycle's measured heat, which includes the film's condensation: 72% for Al₂O₃. RPBE has no dispersion term, so can put a state that dispersion binds, as it does a large adsorbed molecule, far too high. The methods' agreement is therefore also counted without it."], "members": [{"member": "Hf", "note": "It lies at whichever site of one amorphous patch its own search chose, so a difference from another member can be that of their sites.", "r²SCAN+rVV10": -0.95, "HSE06-D3(BJ)": -0.9, "rev-vdW-DF2": -0.85, "RPBE": -0.3}, {"member": "Zr", "note": "Its own record lists a doubt. It lies at whichever site of one amorphous patch its own search chose, so a difference from another member can be that of their sites.", "r²SCAN+rVV10": -1.12, "HSE06-D3(BJ)": -0.87, "rev-vdW-DF2": -0.88, "RPBE": 0.54}], "agreement": {"margin": 0.03, "all methods but RPBE": {"on_each_member's_sign": {"agree": 2, "disagree": 0}, "on_each_pair's_order": {"agree": 0, "disagree": 0, "too_close_to_tell": 1}}, "all methods": {"on_each_member's_sign": {"agree": 1, "disagree": 1}, "on_each_pair's_order": {"agree": 0, "disagree": 1}}, "HSE06-D3(BJ) against r²SCAN+rVV10": {"on_each_member's_sign": {"agree": 2, "disagree": 0}, "on_each_pair's_order": {"agree": 0, "disagree": 0, "too_close_to_tell": 1}, "mean_difference": 0.15, "mean_absolute_difference_as_percent_of_the_mean_size": 14.5, "mean_absolute_difference_in_changes_between_members_as_percent_of_their_mean_size": 117.6}, "rev-vdW-DF2 against r²SCAN+rVV10": {"on_each_member's_sign": {"agree": 2, "disagree": 0}, "on_each_pair's_order": {"agree": 0, "disagree": 0, "too_close_to_tell": 1}, "mean_difference": 0.17, "mean_absolute_difference_as_percent_of_the_mean_size": 16.4, "mean_absolute_difference_in_changes_between_members_as_percent_of_their_mean_size": 82.4}, "RPBE against r²SCAN+rVV10": {"on_each_member's_sign": {"agree": 1, "disagree": 1}, "on_each_pair's_order": {"agree": 0, "disagree": 1}, "mean_difference": 1.16, "mean_absolute_difference_as_percent_of_the_mean_size": 111.6, "mean_absolute_difference_in_changes_between_members_as_percent_of_their_mean_size": 594.1}}}, {"quantity": "the reaction energy, in eV", "methods_and_checks": ["Plane-wave PAW DFT on slabs in the DFT code, with no zero-point terms. A learned potential proposed the structures, r²SCAN+rVV10 converged them, and any other method is a single point on those. This sort of step missed our check against measurements. Against 4 measured apparent activation energies, of silanes with silica's OH and of water with Al–CH₃, with zero-point terms added, r²SCAN+rVV10 was off by 0.27 eV on average (31% of their mean size), and too low in 2. On the same structures the error was 0.26 eV (30%) in HSE06-D3(BJ), 0.28 eV (33%) in rev-vdW-DF2, 0.48 eV (56%) in RPBE. Of 5 differences over 0.3 eV between those cases, r²SCAN+rVV10 had the right sign in 3, and was off by 0.45 eV (55%) on average. One reference was measured in supercritical CO₂, and one is our slope through two measured rates. No barrier of a metal precursor, or on a nitride, was checked. As a rough test of energies, one molecule's ligand exchanges in r²SCAN+rVV10 released this share of a whole cycle's measured heat, which includes the film's condensation: 72% for Al₂O₃. RPBE has no dispersion term, so can put a state that dispersion binds, as it does a large adsorbed molecule, far too high. The methods' agreement is therefore also counted without it."], "members": [{"member": "Hf", "note": "It lies at whichever site of one amorphous patch its own search chose, so a difference from another member can be that of their sites.", "r²SCAN+rVV10": -0.78, "HSE06-D3(BJ)": -0.81, "rev-vdW-DF2": -0.8, "RPBE": -1.39}, {"member": "Zr", "note": "Its own record lists a doubt. It lies at whichever site of one amorphous patch its own search chose, so a difference from another member can be that of their sites.", "r²SCAN+rVV10": -1.59, "HSE06-D3(BJ)": -1.61, "rev-vdW-DF2": -1.5, "RPBE": -1.65}], "agreement": {"margin": 0.03, "all methods but RPBE": {"on_each_member's_sign": {"agree": 2, "disagree": 0}, "on_each_pair's_order": {"agree": 1, "disagree": 0}}, "all methods": {"on_each_member's_sign": {"agree": 2, "disagree": 0}, "on_each_pair's_order": {"agree": 1, "disagree": 0}}, "HSE06-D3(BJ) against r²SCAN+rVV10": {"on_each_member's_sign": {"agree": 2, "disagree": 0}, "on_each_pair's_order": {"agree": 1, "disagree": 0}, "mean_difference": -0.025, "mean_absolute_difference_as_percent_of_the_mean_size": 2.1, "mean_absolute_difference_in_changes_between_members_as_percent_of_their_mean_size": 1.2}, "rev-vdW-DF2 against r²SCAN+rVV10": {"on_each_member's_sign": {"agree": 2, "disagree": 0}, "on_each_pair's_order": {"agree": 1, "disagree": 0}, "mean_difference": 0.035, "mean_absolute_difference_as_percent_of_the_mean_size": 4.6, "mean_absolute_difference_in_changes_between_members_as_percent_of_their_mean_size": 13.6}, "RPBE against r²SCAN+rVV10": {"on_each_member's_sign": {"agree": 2, "disagree": 0}, "on_each_pair's_order": {"agree": 1, "disagree": 0}, "mean_difference": -0.335, "mean_absolute_difference_as_percent_of_the_mean_size": 28.3, "mean_absolute_difference_in_changes_between_members_as_percent_of_their_mean_size": 67.9}}}]}